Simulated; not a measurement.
{"material": "amorphous SiO₂/largely crystalline HfO₂ with an oxide layer of 50% La and 50% Ra", "family": "dipole layers between amorphous silica and largely crystalline hafnia", "design": {"dopant": "La", "codopant": "Ra", "share": 50}, "added_cations_1e14_per_cm2": {"La": 3.63, "Ra": 3.63}, "method": "Learned potentials made this structure. NEP89 quenched the two films, and PET-MAD relaxed them, and then, with every mass set to 25 u, melted the middle of the stack at 5000 K, held it at 3200 K for 4.5 ps, cooled it to 1400 K in 9 ps and then to 100 K, and relaxed it. r²SCAN at 500 eV (PAW, Γ point, dipole correction) then relaxed it for up to 12 steps, towards 0.12 eV/Å. Atoms tagged 0 stayed where the potentials put them, and those tagged 2 moved as one body. The undoped stacks' and crystalline oxides' values were calculated beforehand in the DFT code, with the same PAW files. A threshold shift is the vacuum step of a blank, which is the same stack with a layer of HfO₂, less this stack's.", "check_against_measurements": "This method missed its check: for six elements, differences between mean shifts were 0.32 V off, where 0.25 was allowed and predicting no change gives 0.44. That supports a large change's direction, and not its size. The other quantities are unchecked. No measured shift was compared for Ra.", "limits": "There is no silicon channel, gate metal or fixed charge, and the layer was put at the interface by hand. The potentials have no explicit long-range electrostatics. PET-MAD's energies favour large dipoles more than r²SCAN's do, so it probably exaggerates differences between layers. The slab's free faces can set its gap. The melt's height is fixed by an assumed volume for each oxide, which the added thickness mostly repeats.", "note": "This is one small glass. Its step scatters from glass to glass by 0.6 to 1.2 V, depending on the layer, so only the mean of many is a prediction. A state's shares are as the DFT code divides it among the atoms, and another division would give other shares.", "zero_of_the_shifts": "The blank only adds HfO₂ to HfO₂, which should shift nothing, yet its vacuum step lies 0.26 ± 0.05 V from that of the stack with no layer, for an unknown cause. So the zero of these shifts is unsure by about that much, and those from the blank were mostly more negative than the measured ones.", "threshold_shift_of_all_cells_V": {"mean": -1.103, "standard_error": 0.084, "cells": 127, "mean_from_the_stack_with_no_layer": -0.842}, "r2SCAN": {"vacuum_step_hafnia_less_silica_eV": -0.497, "slab_gap_eV": 3.467, "highest_filled_state_shares": {"Si": 0.0, "O": 0.93, "Hf": 0.05, "Ra": 0.01, "La": 0.0}, "lowest_empty_state_shares": {"Si": 0.06, "O": 0.52, "Hf": 0.04, "Ra": 0.08, "La": 0.31}, "threshold_shift_V": -1.119, "largest_force_left_eV_per_angstrom": 0.076, "dopants": {"La": {"effective_coordination_number": 5.08, "oxygen_bond_angstrom": 2.398, "share_of_its_oxygens_on_Si": 0.69, "share_of_its_oxygens_on_Hf": 0.38}, "Ra": {"effective_coordination_number": 6.07, "oxygen_bond_angstrom": 2.776, "share_of_its_oxygens_on_Si": 0.08, "share_of_its_oxygens_on_Hf": 0.96}}, "Si_O_Si_bridges": 43, "oxygens_on_one_Si": 10, "O_O_bonds": 0}, "structure_from_the_learned_potentials": {"cell_angstrom": [10.5, 10.5, 30.0], "elements": "Si O Si O O O O O O Si O O O O Si Si O Si O Si O O O O Si O Si Si O O Si O O Si Si Si O O O Si O Si O O O Si Si Si Si O O O O O O O O O O O Si Si O O Si O O Si O O O O Hf O O O O O O O O O O O Hf Hf Hf O Hf O O O O O Hf Hf O O Hf O Hf O O O Hf O O O O Hf Hf O O Hf O O O O Hf Hf O O Hf Hf O O Hf O O Hf O O O Hf Hf O O O Hf O Hf O Hf O Ra Ra O O O O O O O O La La O La O La Ra Ra", "tags": "111010101100101011100001100001100000100110101101111001101110001000011100111121222112111212221112212122221211222122212111211211122111122112212222111111111111111111", "positions_angstrom": [[4.382, 10.004, 11.868], [10.13, 1.015, 10.28], [0.62, 6.861, 10.665], [9.895, 1.526, 6.286], [8.514, 4.543, 12.868], [2.95, 8.216, 5.564], [3.602, 9.218, 13.032], [3.954, 6.67, 8.989], [9.934, 5.927, 11.261], [9.969, 0.641, 11.843], [7.539, 0.433, 5.517], [5.524, 9.154, 5.489], [1.498, 7.378, 11.913], [8.316, 4.594, 7.93], [7.441, 9.482, 11.509], [4.426, 3.384, 8.812], [3.794, 3.666, 12.811], [7.224, 4.631, 9.041], [1.775, 2.359, 10.715], [0.412, 2.685, 6.829], [1.203, 8.597, 7.475], [1.874, 0.763, 8.453], [1.94, 2.366, 6.413], [7.365, 6.177, 9.504], [6.749, 6.856, 10.793], [10.326, 4.081, 6.264], [7.068, 9.426, 5.959], [8.041, 10.284, 8.559], [0.317, 2.795, 8.458], [5.674, 7.873, 10.192], [9.585, 1.553, 14.562], [9.375, 7.399, 7.509], [2.1, 6.208, 7.058], [9.219, 7.242, 5.892], [4.06, 9.236, 6.218], [2.875, 1.327, 7.263], [9.616, 1.886, 12.894], [3.12, 4.274, 8.483], [8.546, 5.795, 5.567], [7.269, 4.164, 11.877], [6.012, 9.868, 12.134], [1.636, 7.568, 6.285], [7.645, 7.86, 11.71], [5.764, 4.244, 8.458], [7.635, 3.766, 10.363], [4.753, 2.7, 11.93], [8.265, 1.59, 6.394], [4.389, 8.27, 9.269], [9.996, 5.41, 12.813], [4.657, 3.049, 10.369], [7.472, 10.069, 10.021], [0.289, 7.352, 5.359], [3.415, 0.221, 6.22], [9.747, 6.626, 13.865], [3.872, 9.43, 10.369], [9.588, 9.929, 8.223], [6.371, 5.608, 11.83], [4.186, 1.153, 12.095], [8.8, 10.048, 12.163], [7.849, 1.303, 7.973], [10.303, 8.498, 8.273], [2.657, 5.803, 8.533], [1.532, 5.96, 9.676], [7.112, 9.356, 7.591], [8.732, 4.411, 6.386], [4.313, 8.902, 7.77], [8.168, 8.371, 5.358], [0.954, 1.722, 9.505], [0.871, 0.094, 12.419], [10.478, 8.085, 9.825], [4.19, 2.051, 7.909], [7.878, 3.098, 5.893], [4.044, 8.523, 14.988], [8.43, 8.398, 20.869], [1.082, 8.383, 20.145], [9.404, 7.724, 18.741], [0.776, 4.251, 24.641], [7.259, 3.121, 20.648], [4.277, 4.252, 24.641], [0.777, 9.501, 24.642], [9.529, 1.842, 22.632], [4.292, 5.676, 21.018], [6.135, 5.516, 18.614], [7.777, 9.5, 24.641], [6.493, 8.779, 20.688], [3.933, 0.054, 17.207], [7.67, 6.649, 17.897], [4.278, 9.5, 24.642], [2.65, 10.032, 20.433], [6.028, 9.818, 22.822], [6.026, 1.844, 22.632], [9.528, 9.817, 22.821], [7.655, 5.121, 16.349], [7.777, 7.757, 16.235], [6.033, 4.683, 20.396], [2.526, 8.35, 24.212], [4.274, 7.06, 24.579], [9.056, 5.199, 18.702], [9.528, 3.1, 24.214], [2.332, 7.321, 14.667], [4.278, 5.685, 23.111], [7.779, 4.251, 24.642], [7.78, 7.059, 24.582], [4.279, 1.81, 24.589], [9.935, 9.559, 19.944], [2.527, 4.569, 22.823], [3.714, 8.507, 16.959], [4.381, 0.471, 20.977], [9.528, 4.564, 22.819], [6.028, 3.1, 24.215], [9.528, 8.349, 24.213], [3.808, 8.402, 20.347], [0.777, 7.058, 24.586], [4.279, 0.438, 23.116], [2.522, 7.096, 22.628], [5.054, 6.946, 14.351], [0.778, 1.81, 24.588], [2.532, 6.01, 18.63], [9.465, 6.572, 20.412], [5.991, 1.646, 20.073], [2.529, 1.848, 22.634], [4.811, 3.226, 19.676], [1.048, 1.071, 16.934], [2.527, 3.102, 24.216], [0.723, 0.343, 20.945], [7.365, 0.139, 20.701], [2.655, 6.729, 20.423], [6.029, 4.568, 22.824], [6.028, 7.093, 22.63], [8.636, 3.503, 17.176], [10.475, 2.732, 17.595], [7.5, 2.345, 18.162], [8.53, 2.441, 15.402], [7.779, 0.435, 23.114], [0.777, 5.687, 23.112], [10.095, 10.467, 18.219], [7.744, 5.78, 21.014], [7.777, 1.809, 24.584], [0.779, 0.437, 23.115], [0.744, 5.746, 20.948], [7.78, 5.684, 23.112], [9.531, 7.093, 22.63], [6.027, 8.35, 24.212], [2.528, 9.821, 22.825], [10.016, 2.986, 20.301], [4.037, 4.26, 17.384], [5.377, 0.563, 18.418], [0.602, 1.951, 15.042], [6.288, 3.01, 12.457], [1.686, 9.956, 15.805], [2.921, 1.802, 16.77], [9.426, 10.474, 14.849], [6.642, 8.209, 18.875], [0.889, 4.63, 13.092], [1.81, 2.351, 12.991], [7.39, 6.445, 14.492], [4.996, 10.24, 15.508], [3.084, 6.061, 12.973], [2.32, 0.07, 18.577], [0.612, 8.863, 13.903], [1.18, 7.602, 17.19], [7.525, 10.366, 16.831]]}, "structure_after_r2SCAN": {"cell_angstrom": [10.5, 10.5, 30.0], "elements": "Si O Si O O O O O O Si O O O O Si Si O Si O Si O O O O Si O Si Si O O Si O O Si Si Si O O O Si O Si O O O Si Si Si Si O O O O O O O O O O O Si Si O O Si O O Si O O O O Hf O O O O O O O O O O O Hf Hf Hf O Hf O O O O O Hf Hf O O Hf O Hf O O O Hf O O O O Hf Hf O O Hf O O O O Hf Hf O O Hf Hf O O Hf O O Hf O O O Hf Hf O O O Hf O Hf O Hf O Ra Ra O O O O O O O O La La O La O La Ra Ra", "tags": "111010101100101011100001100001100000100110101101111001101110001000011100111121222112111212221112212122221211222122212111211211122111122112212222111111111111111111", "positions_angstrom": [[4.382, 9.948, 11.851], [10.126, 0.992, 10.257], [0.578, 6.808, 10.631], [9.895, 1.526, 6.286], [8.514, 4.407, 12.807], [2.95, 8.216, 5.564], [3.579, 9.126, 12.959], [3.954, 6.67, 8.989], [9.909, 5.843, 11.207], [9.976, 0.564, 11.813], [7.539, 0.433, 5.517], [5.524, 9.154, 5.489], [1.464, 7.317, 11.862], [8.316, 4.594, 7.93], [7.434, 9.423, 11.487], [4.426, 3.384, 8.812], [3.786, 3.561, 12.851], [7.225, 4.61, 9.04], [1.76, 2.349, 10.718], [0.412, 2.685, 6.829], [1.203, 8.597, 7.475], [1.874, 0.763, 8.453], [1.94, 2.366, 6.413], [7.363, 6.153, 9.498], [6.738, 6.795, 10.799], [10.326, 4.081, 6.264], [7.068, 9.426, 5.959], [8.041, 10.284, 8.559], [0.317, 2.795, 8.458], [5.65, 7.814, 10.222], [9.566, 1.372, 14.546], [9.375, 7.399, 7.509], [2.1, 6.208, 7.058], [9.219, 7.242, 5.892], [4.06, 9.236, 6.218], [2.875, 1.327, 7.263], [9.607, 1.772, 12.887], [3.12, 4.274, 8.483], [8.546, 5.795, 5.567], [7.26, 4.06, 11.831], [6.013, 9.823, 12.117], [1.636, 7.568, 6.285], [7.644, 7.802, 11.683], [5.764, 4.244, 8.458], [7.634, 3.688, 10.314], [4.73, 2.634, 11.922], [8.265, 1.59, 6.394], [4.398, 8.26, 9.27], [9.964, 5.312, 12.762], [4.629, 3.055, 10.372], [7.444, 10.037, 10.001], [0.289, 7.352, 5.359], [3.415, 0.221, 6.22], [9.674, 6.522, 13.797], [3.893, 9.431, 10.33], [9.588, 9.929, 8.223], [6.367, 5.508, 11.783], [4.182, 1.09, 12.052], [8.816, 9.961, 12.1], [7.849, 1.303, 7.973], [10.303, 8.498, 8.273], [2.657, 5.803, 8.533], [1.502, 5.935, 9.632], [7.112, 9.356, 7.591], [8.732, 4.411, 6.386], [4.313, 8.902, 7.77], [8.168, 8.371, 5.358], [0.948, 1.715, 9.51], [0.884, 0.016, 12.358], [10.448, 8.057, 9.813], [4.19, 2.051, 7.909], [7.878, 3.098, 5.893], [4.015, 8.359, 14.906], [8.426, 7.937, 20.851], [1.058, 7.913, 20.111], [9.383, 7.316, 18.693], [0.809, 3.788, 24.601], [7.3, 2.688, 20.65], [4.31, 3.789, 24.601], [0.81, 9.038, 24.602], [9.562, 1.379, 22.592], [4.304, 5.217, 20.987], [6.165, 5.12, 18.634], [7.81, 9.037, 24.601], [6.503, 8.371, 20.666], [3.931, -0.24, 17.194], [7.646, 6.304, 17.883], [4.312, 9.037, 24.601], [2.671, 9.566, 20.4], [6.061, 9.354, 22.782], [6.059, 1.381, 22.592], [9.562, 9.354, 22.781], [7.596, 4.814, 16.328], [7.677, 7.457, 16.235], [6.069, 4.253, 20.398], [2.56, 7.887, 24.172], [4.307, 6.597, 24.539], [9.035, 4.796, 18.651], [9.561, 2.638, 24.174], [2.321, 7.146, 14.559], [4.311, 5.222, 23.071], [7.813, 3.788, 24.602], [7.813, 6.596, 24.542], [4.312, 1.347, 24.548], [9.923, 9.136, 19.914], [2.56, 4.106, 22.783], [3.76, 8.235, 16.86], [4.422, -0.004, 20.926], [9.562, 4.102, 22.779], [6.061, 2.637, 24.175], [9.562, 7.886, 24.173], [3.808, 7.936, 20.322], [0.811, 6.596, 24.546], [4.312, -0.025, 23.076], [2.555, 6.633, 22.588], [5.036, 6.809, 14.18], [0.812, 1.347, 24.547], [2.568, 5.596, 18.575], [9.504, 6.142, 20.362], [6.055, 1.243, 20.003], [2.562, 1.385, 22.593], [4.853, 2.797, 19.687], [1.01, 0.73, 16.937], [2.561, 2.639, 24.176], [0.748, -0.122, 20.909], [7.424, -0.287, 20.67], [2.666, 6.251, 20.372], [6.062, 4.105, 22.783], [6.062, 6.63, 22.59], [8.563, 3.187, 17.215], [10.359, 2.313, 17.574], [7.415, 1.998, 18.159], [8.485, 2.221, 15.373], [7.812, -0.028, 23.074], [0.81, 5.224, 23.072], [10.11, 10.039, 18.189], [7.808, 5.322, 20.983], [7.811, 1.346, 24.544], [0.812, -0.026, 23.075], [0.768, 5.272, 20.911], [7.813, 5.221, 23.072], [9.564, 6.63, 22.59], [6.061, 7.887, 24.172], [2.562, 9.358, 22.784], [10.005, 2.557, 20.3], [4.127, 3.857, 17.416], [5.408, 0.16, 18.367], [0.594, 1.723, 15.029], [6.281, 2.909, 12.412], [1.659, 9.691, 15.715], [2.854, 1.498, 16.877], [9.403, 10.282, 14.759], [6.614, 7.828, 18.857], [0.845, 4.523, 13.047], [1.765, 2.254, 13.009], [7.334, 6.187, 14.515], [4.918, 10.083, 15.433], [3.098, 5.958, 12.868], [2.318, -0.42, 18.536], [0.587, 8.722, 13.839], [1.232, 7.339, 17.203], [7.528, 10.077, 16.763]]}, "run_times": ["melt and quench of 2 cells with the learned potential PET-MAD, 64 runs (162 atoms): 2,928 to 5,736 s each on 4 vCPUs (AMD EPYC, Intel Xeon).", "r²SCAN relaxation, 128 runs (162 atoms): 255 to 2,929 s each on 16 vCPUs (AMD EPYC, Intel Xeon).", "HSE06 single point, 4 runs (162 atoms): 498 to 577 s each on 16 vCPUs (AMD EPYC)."]}